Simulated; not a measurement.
{"material": "amorphous SiO₂/largely crystalline HfO₂ with an oxide layer of 75% Ba and 25% Ta", "family": "dipole layers between amorphous silica and largely crystalline hafnia", "design": {"dopant": "Ta", "codopant": "Ba", "share": 75}, "added_cations_1e14_per_cm2": {"Ba": 5.44, "Ta": 1.81}, "method": "Learned potentials made this structure. NEP89 quenched the two films, and PET-MAD relaxed them, and then, with every mass set to 25 u, melted the middle of the stack at 5000 K, held it at 3200 K for 4.5 ps, cooled it to 1400 K in 9 ps and then to 100 K, and relaxed it. r²SCAN at 500 eV (PAW, Γ point, dipole correction) then relaxed it for up to 12 steps, towards 0.12 eV/Å. Atoms tagged 0 stayed where the potentials put them, and those tagged 2 moved as one body. The undoped stacks' and crystalline oxides' values were calculated beforehand in the DFT code, with the same PAW files. A threshold shift is the vacuum step of a blank, which is the same stack with a layer of HfO₂, less this stack's.", "check_against_measurements": "This method missed its check: for six elements, differences between mean shifts were 0.32 V off, where 0.25 was allowed and predicting no change gives 0.44. That supports a large change's direction, and not its size. The other quantities are unchecked. No measured shift was compared for Ba.", "limits": "There is no silicon channel, gate metal or fixed charge, and the layer was put at the interface by hand. The potentials have no explicit long-range electrostatics. PET-MAD's energies favour large dipoles more than r²SCAN's do, so it probably exaggerates differences between layers. The slab's free faces can set its gap. The melt's height is fixed by an assumed volume for each oxide, which the added thickness mostly repeats.", "note": "This is one small glass. Its step scatters from glass to glass by 0.6 to 1.2 V, depending on the layer, so only the mean of many is a prediction. A state's shares are as the DFT code divides it among the atoms, and another division would give other shares.", "zero_of_the_shifts": "The blank only adds HfO₂ to HfO₂, which should shift nothing, yet its vacuum step lies 0.26 ± 0.05 V from that of the stack with no layer, for an unknown cause. So the zero of these shifts is unsure by about that much, and those from the blank were mostly more negative than the measured ones.", "threshold_shift_of_all_cells_V": {"mean": -1.09, "standard_error": 0.079, "cells": 127, "mean_from_the_stack_with_no_layer": -0.825}, "r2SCAN": {"vacuum_step_hafnia_less_silica_eV": 0.264, "slab_gap_eV": 3.752, "highest_filled_state_shares": {"O": 0.96, "Si": 0.0, "Hf": 0.04, "Ta": 0.0, "Ba": 0.0}, "lowest_empty_state_shares": {"O": 0.6, "Si": 0.2, "Hf": 0.05, "Ta": 0.12, "Ba": 0.03}, "threshold_shift_V": -1.849, "largest_force_left_eV_per_angstrom": 0.588, "dopants": {"Ba": {"effective_coordination_number": 6.59, "oxygen_bond_angstrom": 2.75, "share_of_its_oxygens_on_Si": 0.68, "share_of_its_oxygens_on_Hf": 0.56}, "Ta": {"effective_coordination_number": 5.32, "oxygen_bond_angstrom": 1.956, "share_of_its_oxygens_on_Si": 0.18, "share_of_its_oxygens_on_Hf": 0.82}}, "Si_O_Si_bridges": 40, "oxygens_on_one_Si": 16, "O_O_bonds": 0}, "structure_from_the_learned_potentials": {"cell_angstrom": [10.5, 10.5, 29.0], "elements": "O O Si O O O O Si O O O Si O O O Si O Si Si O O O O O O O Si O Si Si O O O Si O O Si O Si O Si O O O O Si O O Si O Si O O O O Si O O Si O O Si Si O O Si Si O Si Si O O O Hf O Hf O Hf Hf Hf Hf Hf O O O O O Hf O O O O O O O Hf O Hf O Hf O Hf O O Hf O Hf O Hf O O O Hf O O O O Hf O O O O O Hf O Hf Hf O O O Hf O Hf O O O O Hf O Hf O O O O O Ta Ba Ba O O Ta O O O O Ba Ba Ba O O O Ba O", "tags": "0111011001111001111101001101100101010000011001100000110001111011000011011112221212222212111212112221222111221211112221221212112112111111222221211111111111111111111", "positions_angstrom": [[8.967, 6.445, 8.06], [0.084, 8.898, 16.596], [2.843, 2.507, 11.368], [5.11, 6.758, 9.613], [9.405, 0.626, 7.946], [3.584, 6.875, 16.46], [9.05, 4.657, 10.048], [9.169, 3.607, 6.191], [5.308, 5.463, 5.233], [4.424, 2.497, 10.861], [7.734, 9.193, 12.416], [4.27, 5.406, 16.292], [1.132, 9.051, 11.692], [7.286, 8.563, 7.824], [1.901, 3.538, 7.473], [3.242, 0.135, 14.927], [8.6, 0.413, 10.613], [2.072, 4.286, 8.899], [9.602, 10.465, 9.4], [2.84, 9.545, 9.612], [4.008, 9.13, 7.313], [3.633, 4.734, 9.03], [6.119, 5.39, 7.665], [0.86, 5.498, 8.734], [1.929, 3.331, 10.229], [7.45, 1.181, 12.996], [3.455, 10.267, 8.308], [8.418, 3.438, 12.064], [1.777, 10.097, 10.692], [6.698, 5.622, 6.113], [3.082, 10.198, 5.151], [0.566, 0.36, 9.88], [2.336, 0.606, 7.485], [7.406, 0.071, 11.748], [7.866, 4.524, 5.766], [8.317, 3.124, 14.55], [9.377, 0.523, 6.32], [7.292, 7.122, 5.758], [1.704, 3.716, 5.871], [3.676, 7.601, 5.018], [1.979, 0.696, 5.89], [2.361, 0.948, 11.458], [5.93, 6.768, 12.224], [3.804, 6.419, 7.197], [4.608, 0.813, 8.831], [7.755, 3.787, 10.615], [6.012, 0.314, 10.958], [8.884, 2.026, 5.867], [8.414, 7.812, 8.735], [9.402, 3.874, 7.776], [4.685, 5.792, 8.388], [0.396, 0.261, 5.742], [0.256, 2.931, 13.532], [1.723, 0.694, 14.704], [2.661, 4.949, 5.308], [9.754, 5.168, 8.681], [0.123, 4.007, 5.509], [2.884, 3.135, 12.852], [7.774, 1.587, 14.547], [6.576, 4.886, 10.727], [7.646, 7.291, 10.118], [7.172, 8.71, 6.19], [9.376, 3.781, 13.428], [6.876, 2.531, 9.922], [8.358, 9.813, 5.821], [4.127, 9.036, 5.696], [3.829, 6.07, 5.614], [2.122, 2.226, 5.314], [6.289, 6.521, 10.713], [5.48, 1.55, 10.052], [5.762, 9.239, 5.524], [9.551, 8.826, 9.234], [0.27, 1.898, 19.998], [0.266, 3.26, 18.42], [4.096, 9.962, 13.794], [3.695, 9.629, 22.448], [0.193, 5.748, 23.928], [1.942, 1.792, 23.551], [3.485, 8.21, 18.032], [7.19, 4.385, 22.458], [5.47, 6.069, 19.822], [1.943, 7.045, 23.556], [8.933, 5.795, 21.976], [7.195, 8.193, 23.982], [8.931, 0.544, 21.965], [0.193, 8.191, 23.978], [3.712, 9.752, 16.316], [0.192, 4.382, 22.453], [9.184, 2.104, 18.061], [8.69, 8.126, 14.889], [8.922, 0.552, 15.098], [5.446, 8.515, 22.167], [3.73, 2.046, 20.242], [1.942, 5.794, 21.972], [1.623, 7.216, 18.15], [0.162, 8.65, 18.686], [7.19, 2.94, 23.98], [7.192, 9.631, 22.448], [8.939, 3.269, 22.164], [8.911, 5.962, 19.77], [8.942, 8.515, 22.164], [0.192, 9.63, 22.449], [7.187, 0.498, 23.922], [0.095, 7.164, 20.119], [5.264, 0.551, 16.712], [0.167, 9.915, 20.291], [8.938, 1.794, 23.55], [5.441, 3.268, 22.166], [5.44, 0.824, 19.952], [5.444, 5.797, 21.974], [5.006, 2.058, 18.042], [5.33, 9.971, 18.431], [2.007, 0.631, 19.874], [7.104, 4.757, 20.016], [3.694, 0.495, 23.921], [1.944, 3.265, 22.161], [0.193, 2.938, 23.973], [8.924, 0.946, 19.732], [5.44, 0.545, 21.962], [3.693, 8.19, 23.978], [7.163, 7.221, 20.178], [1.943, 8.515, 22.164], [0.168, 4.608, 20.303], [5.444, 7.044, 23.561], [7.154, 9.897, 20.318], [2.0, 2.817, 14.906], [5.441, 1.791, 23.551], [8.799, 7.47, 18.201], [2.05, 4.548, 18.459], [0.185, 0.497, 23.921], [7.102, 8.636, 18.73], [2.174, 2.066, 18.288], [1.804, 6.017, 19.86], [8.868, 9.941, 18.272], [3.828, 4.592, 20.293], [1.994, 9.669, 18.475], [7.19, 5.748, 23.938], [8.942, 7.045, 23.56], [3.69, 2.937, 23.98], [3.693, 4.382, 22.455], [1.94, 0.542, 21.968], [0.764, 3.353, 16.306], [3.693, 5.747, 23.93], [5.532, 7.4, 18.23], [7.137, 1.875, 19.782], [3.563, 3.303, 18.793], [10.458, 0.45, 12.962], [0.265, 6.083, 16.117], [5.631, 5.474, 15.426], [3.698, 10.003, 20.413], [8.85, 9.432, 16.141], [9.467, 4.877, 18.096], [3.58, 7.116, 19.796], [6.909, 9.522, 16.538], [6.537, 1.627, 15.542], [5.802, 8.096, 14.364], [9.485, 7.392, 12.23], [7.253, 3.626, 17.47], [3.235, 4.401, 15.466], [3.817, 1.62, 15.483], [4.683, 4.747, 17.816], [5.339, 4.13, 13.325], [9.597, 5.329, 13.673]]}, "structure_after_r2SCAN": {"cell_angstrom": [10.5, 10.5, 29.0], "elements": "O O Si O O O O Si O O O Si O O O Si O Si Si O O O O O O O Si O Si Si O O O Si O O Si O Si O Si O O O O Si O O Si O Si O O O O Si O O Si O O Si Si O O Si Si O Si Si O O O Hf O Hf O Hf Hf Hf Hf Hf O O O O O Hf O O O O O O O Hf O Hf O Hf O Hf O O Hf O Hf O Hf O O O Hf O O O O Hf O O O O O Hf O Hf Hf O O O Hf O Hf O O O O Hf O Hf O O O O O Ta Ba Ba O O Ta O O O O Ba Ba Ba O O O Ba O", "tags": "0111011001111001111101001101100101010000011001100000110001111011000011011112221212222212111212112221222111221211112221221212112112111111222221211111111111111111111", "positions_angstrom": [[8.967, 6.445, 8.06], [-0.072, 9.244, 16.225], [2.782, 2.555, 11.33], [5.071, 6.824, 9.566], [9.405, 0.626, 7.946], [3.393, 7.157, 16.154], [9.026, 4.664, 10.028], [9.169, 3.607, 6.191], [5.308, 5.463, 5.233], [4.37, 2.522, 10.831], [7.626, 9.257, 12.37], [4.129, 5.709, 16.073], [1.046, 9.07, 11.63], [7.286, 8.563, 7.824], [1.901, 3.538, 7.473], [3.059, 0.289, 14.71], [8.603, 0.451, 10.591], [2.065, 4.302, 8.887], [9.61, 10.475, 9.405], [2.836, 9.583, 9.629], [4.008, 9.13, 7.313], [3.632, 4.734, 9.021], [6.119, 5.39, 7.665], [0.86, 5.498, 8.734], [1.876, 3.351, 10.187], [7.439, 1.297, 12.924], [3.455, 10.267, 8.308], [8.279, 3.555, 12.038], [1.751, 10.14, 10.7], [6.698, 5.622, 6.113], [3.082, 10.198, 5.151], [0.581, 0.388, 9.821], [2.336, 0.606, 7.485], [7.395, 0.158, 11.721], [7.866, 4.524, 5.766], [8.425, 3.196, 14.492], [9.377, 0.523, 6.32], [7.292, 7.122, 5.758], [1.704, 3.716, 5.871], [3.676, 7.601, 5.018], [1.979, 0.696, 5.89], [2.292, 1.011, 11.462], [5.934, 6.75, 12.177], [3.804, 6.419, 7.197], [4.608, 0.813, 8.831], [7.691, 3.827, 10.557], [5.98, 0.37, 10.959], [8.884, 2.026, 5.867], [8.414, 7.812, 8.735], [9.402, 3.874, 7.776], [4.685, 5.792, 8.388], [0.396, 0.261, 5.742], [0.223, 2.895, 13.274], [1.571, 0.964, 14.824], [2.661, 4.949, 5.308], [9.754, 5.168, 8.681], [0.123, 4.007, 5.509], [2.817, 3.302, 12.753], [7.776, 1.696, 14.492], [6.503, 4.913, 10.558], [7.614, 7.3, 10.083], [7.172, 8.71, 6.19], [9.389, 3.819, 13.3], [6.833, 2.555, 9.865], [8.358, 9.813, 5.821], [4.127, 9.036, 5.696], [3.829, 6.07, 5.614], [2.122, 2.226, 5.314], [6.249, 6.539, 10.658], [5.445, 1.584, 10.04], [5.762, 9.239, 5.524], [9.542, 8.832, 9.233], [0.077, 2.387, 19.696], [0.059, 3.676, 18.089], [3.485, 9.904, 13.502], [3.483, 10.137, 22.146], [-0.019, 6.256, 23.626], [1.73, 2.3, 23.249], [3.3, 8.597, 17.732], [6.978, 4.893, 22.156], [5.254, 6.508, 19.53], [1.731, 7.552, 23.254], [8.721, 6.303, 21.674], [6.983, 8.7, 23.681], [8.719, 1.052, 21.663], [-0.019, 8.698, 23.676], [3.648, 10.018, 16.08], [-0.02, 4.89, 22.151], [9.003, 2.511, 17.74], [8.558, 8.014, 14.607], [8.72, 0.532, 15.05], [5.234, 9.022, 21.865], [3.516, 2.538, 19.952], [1.73, 6.302, 21.67], [1.455, 7.669, 17.842], [0.049, 9.193, 18.32], [6.978, 3.448, 23.678], [6.98, 10.139, 22.146], [8.727, 3.776, 21.862], [8.701, 6.352, 19.49], [8.73, 9.022, 21.862], [-0.02, 10.138, 22.147], [6.975, 1.006, 23.62], [-0.218, 7.659, 19.65], [5.148, 0.917, 16.431], [0.039, 10.402, 19.983], [8.726, 2.302, 23.248], [5.229, 3.776, 21.864], [5.251, 1.323, 19.665], [5.232, 6.304, 21.672], [4.758, 2.496, 17.695], [5.179, 10.441, 18.184], [1.818, 1.106, 19.58], [6.901, 5.2, 19.775], [3.482, 1.003, 23.619], [1.732, 3.773, 21.859], [-0.019, 3.446, 23.671], [8.733, 1.385, 19.439], [5.228, 1.053, 21.66], [3.481, 8.697, 23.676], [7.039, 7.668, 19.78], [1.731, 9.023, 21.862], [-0.052, 5.11, 20.022], [5.232, 7.552, 23.259], [6.925, 10.399, 20.047], [1.854, 3.009, 14.718], [5.228, 2.298, 23.249], [8.362, 7.951, 17.462], [1.837, 5.012, 18.156], [-0.028, 1.005, 23.619], [6.847, 9.139, 18.44], [1.975, 2.513, 17.96], [1.571, 6.479, 19.555], [8.697, 10.302, 18.108], [3.598, 5.061, 19.997], [1.84, 10.141, 18.143], [6.977, 6.256, 23.636], [8.729, 7.553, 23.258], [3.477, 3.445, 23.678], [3.481, 4.889, 22.153], [1.728, 1.05, 21.666], [0.567, 3.727, 15.989], [3.48, 6.255, 23.628], [5.277, 7.862, 17.966], [6.945, 2.347, 19.411], [3.362, 3.751, 18.492], [10.423, 0.301, 13.128], [0.387, 6.374, 15.791], [5.491, 5.729, 15.215], [3.497, 10.491, 20.099], [8.559, 9.209, 15.966], [9.287, 5.338, 17.797], [3.358, 7.553, 19.524], [6.641, 9.816, 16.218], [6.455, 2.0, 15.34], [5.46, 8.28, 14.105], [9.377, 7.42, 12.15], [7.085, 4.052, 17.177], [3.154, 4.551, 15.407], [3.844, 1.752, 14.98], [4.554, 5.209, 17.638], [5.324, 4.043, 13.336], [9.73, 5.352, 13.496]]}, "run_times": ["melt and quench of 2 cells with the learned potential PET-MAD, 64 runs (163 atoms): 2,052 to 5,131 s each on 4 vCPUs (AMD EPYC, Intel Xeon).", "r²SCAN relaxation, 128 runs (163 atoms): 124 to 1,197 s each on 16 vCPUs (AMD EPYC, Intel Xeon).", "HSE06 single point, 4 runs (163 atoms): 412 to 1,347 s each on 16 vCPUs (AMD EPYC, Intel Xeon)."]}